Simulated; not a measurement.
{"material": "amorphous Si₇₄N₂₆ at 2.535 g/cm³", "family": "covalent amorphous films", "design": {"base": "Si", "second": "N", "second_percent": 26, "third": null, "third_percent": 0, "fourth": null, "fourth_percent": 0, "packing": 99}, "nominal_atomic_percent": {"N": 26.0, "Si": 74.0}, "method": "One cell of this glass, which learned potentials quenched from the melt and DFT then relaxed. One cell's values scatter about the glass's. Springs hindered gas molecules from forming while it was hot, and where there is Si they also hinder any O from bonding to C or H. The density is an input. So fast a quench leaves far more dangling bonds than a real film has, and the composition may really crystallise or unmix. VASP then calculated the cells in r²SCAN+rVV10 at one k-point, without spin. A cell counts as relaxed if no force is over 0.15 eV/Å. A learned potential proposes how the ions follow a strain or a field, and directions in which it slides are pinned. That can leave one cell's modulus a fifth too high. The moduli are Voigt's averages, an upper bound. Neighbours are counted within 0.4 Å of the sum of their covalent radii but not across four-membered rings, and their means are over the atoms other than hydrogen. The mean bond length averages each kind of bond's median, and leaves out bonds to hydrogen. The formation energy is from the elements' crystals and molecules, whose runs had their own cutoff and k-meshes, with no correction. The electrons' responses are plain r²SCAN's. The spectrum is of independent electrons on a finer mesh, with the empty bands raised by HSE06's shift. The index is at 633 nm, from ε∞ in a finite field, with that spectrum's dispersion. A defect's absorption can pull a cell's index below √ε∞.", "check_against_measurements": {"summary": "Against measurements on deposited films, at their measured densities, this method's mean error, and its root-mean-square error in a change, were: Young's modulus 15% high and 31% (9 cases, and 4 with no value); index 31% high and 76% (10 cases, and 7 with no value); dielectric constant κ 4% low and 23% (13 cases, and 1 with no value). Over amorphous materials of all sorts, they were 1% high and 2% for 50 bond lengths, and 1% high and 13% for 53 coordination numbers. The index did no better than predicting no change. No formation energy or thermal conductivity was compared.", "properties": {"Young's modulus": {"bar": "missed, with an error in a change of 31%, against a bar of 22% and 143% for predicting no change", "least_change_taken_as_resolved": "37%"}, "dielectric constant κ": {"bar": "missed, with an error in a change of 23%, against a bar of 15% and 40% for predicting no change", "least_change_taken_as_resolved": "27%"}, "mean bond length": {"bar": "missed, with an error in a change of 2.7% among films, against a bar of 2% and 22% for predicting no change", "least_change_taken_as_resolved": "4%"}, "mean coordination number": {"bar": "missed, with an error in a change of 13% (15% among films), against a bar of 10% and 69% for predicting no change", "least_change_taken_as_resolved": "17%"}}, "failed": {"refractive index": "an error in a change of 76%, against a bar of 3.5% and 18% for predicting no change"}}, "doubts": ["Its gap in r²SCAN is under 0.25 eV on the spectrum's finer mesh, and defect levels often inflate such a cell's ε∞, which here is 12.0."], "atoms_in_the_cell": {"N": 26, "Si": 74}, "density_g_per_cm3": 2.535, "youngs_modulus_gpa": 143.807, "mean_coordination": 3.72, "mean_bond_length_angstrom": 2.105, "formation_energy_ev_per_atom": -0.29, "pressure_gpa": -0.274, "static_dielectric_constant": 14.915, "refractive_index": 3.648, "bulk_modulus_gpa": 95.394, "shear_modulus_gpa": 57.58, "electronic_dielectric_constant": 11.988, "hse06_gap_between_levels_at_gamma_ev": 0.976, "failures": [], "structure_from_the_learned_potential": {"cubic_cell_side_angstrom": 11.696, "positions_angstrom": {"N": [[6.569, 4.46, 6.739], [7.53, 7.809, 5.582], [5.312, 8.768, 0.503], [7.016, 5.339, 9.306], [1.706, 5.369, 6.833], [4.903, 6.587, 6.119], [6.83, 6.415, 1.318], [7.255, 7.769, 10.543], [3.282, 1.331, 6.293], [6.509, 2.525, 8.786], [1.915, 2.97, 8.258], [4.252, 5.02, 8.335], [8.949, 5.642, 11.318], [3.895, 3.995, 5.768], [0.749, 0.616, 6.577], [6.793, 5.522, 4.199], [5.502, 7.542, 8.595], [9.563, 7.055, 9.055], [4.882, 6.268, 10.952], [5.835, 1.84, 5.782], [5.441, 7.459, 3.516], [7.847, 9.089, 8.071], [1.355, 3.071, 5.389], [4.805, 4.722, 2.341], [5.18, 0.176, 8.026], [3.978, 2.202, 3.672]], "Si": [[2.449, 8.115, 8.386], [6.166, 6.936, 4.996], [5.927, 5.983, 2.735], [11.537, 5.754, 2.94], [7.485, 4.34, 5.254], [8.609, 10.015, 0.758], [1.947, 9.225, 2.145], [2.345, 8.196, 4.21], [9.499, 8.72, 8.493], [4.253, 2.343, 5.364], [2.464, 4.715, 8.318], [11.531, 0.377, 1.508], [0.038, 5.901, 6.912], [1.381, 2.274, 9.812], [10.368, 3.939, 3.893], [5.025, 9.74, 6.042], [8.945, 3.697, 2.035], [5.768, 0.31, 11.249], [6.272, 10.169, 0.944], [7.614, 0.295, 3.533], [6.332, 1.357, 7.419], [9.661, 7.069, 2.956], [9.181, 0.59, 9.378], [4.469, 7.844, 7.26], [2.054, 5.931, 3.551], [5.354, 5.977, 9.328], [11.175, 4.256, 1.237], [5.229, 10.757, 9.393], [5.178, 3.019, 2.649], [7.258, 1.704, 10.178], [4.587, 8.903, 3.914], [9.102, 7.076, 5.27], [9.765, 4.798, 5.946], [1.498, 11.524, 9.756], [6.57, 8.734, 9.203], [0.195, 8.516, 0.773], [6.85, 2.312, 4.346], [9.106, 0.423, 1.61], [0.327, 0.222, 4.887], [0.379, 2.421, 4.091], [3.811, 11.533, 6.974], [8.208, 6.434, 9.99], [1.315, 8.849, 6.459], [3.141, 9.872, 9.945], [10.582, 2.533, 9.793], [2.509, 3.03, 0.262], [3.541, 8.844, 0.393], [1.664, 6.389, 9.808], [10.224, 9.195, 2.316], [7.328, 9.348, 6.415], [3.199, 5.04, 1.637], [9.719, 10.248, 10.361], [8.611, 11.05, 5.43], [10.532, 10.151, 4.549], [2.272, 4.543, 5.395], [6.072, 7.297, 0.035], [8.633, 0.959, 7.132], [0.803, 2.445, 1.722], [4.922, 4.974, 6.72], [8.467, 5.826, 1.293], [3.706, 0.727, 2.756], [10.353, 4.687, 10.85], [8.798, 2.288, 0.168], [1.624, 11.369, 2.978], [1.763, 2.032, 6.72], [9.459, 3.185, 7.697], [4.373, 1.716, 0.766], [7.294, 3.989, 8.259], [3.249, 6.585, 11.568], [5.51, 10.889, 2.989], [10.714, 8.484, 6.359], [11.081, 6.135, 9.163], [1.513, 10.98, 7.464], [0.067, 10.619, 11.357]]}}, "structure_relaxed_by_dft": {"cubic_cell_side_angstrom": 11.696, "positions_angstrom": {"N": [[6.563, 4.416, 6.765], [7.519, 7.825, 5.579], [5.302, 8.766, 0.512], [7.023, 5.346, 9.329], [1.74, 5.342, 6.84], [4.92, 6.563, 6.149], [6.833, 6.413, 1.331], [7.258, 7.781, 10.558], [3.289, 1.319, 6.327], [6.497, 2.525, 8.82], [1.935, 2.965, 8.263], [4.256, 5.015, 8.359], [8.981, 5.68, 11.34], [3.91, 3.974, 5.774], [0.73, 0.618, 6.558], [6.801, 5.508, 4.226], [5.508, 7.545, 8.613], [9.564, 7.06, 9.058], [4.871, 6.275, 10.971], [5.835, 1.81, 5.766], [5.442, 7.443, 3.526], [7.843, 9.081, 8.07], [1.372, 3.066, 5.382], [4.802, 4.72, 2.347], [5.2, 0.179, 8.031], [3.936, 2.199, 3.674]], "Si": [[2.433, 8.093, 8.371], [6.163, 6.929, 5.011], [5.936, 5.973, 2.755], [11.544, 5.769, 2.947], [7.484, 4.31, 5.284], [8.595, 10.015, 0.715], [1.914, 9.23, 2.111], [2.364, 8.227, 4.174], [9.506, 8.721, 8.478], [4.242, 2.32, 5.364], [2.473, 4.704, 8.332], [11.514, 0.384, 1.461], [0.084, 5.934, 6.835], [1.398, 2.259, 9.806], [10.369, 3.949, 3.899], [5.028, 9.708, 6.067], [8.939, 3.729, 2.026], [5.782, 0.314, 11.274], [6.272, 10.165, 0.953], [7.6, 0.304, 3.523], [6.353, 1.362, 7.419], [9.671, 7.092, 2.972], [9.19, 0.582, 9.356], [4.466, 7.819, 7.281], [2.062, 5.932, 3.561], [5.359, 5.979, 9.355], [11.181, 4.277, 1.256], [5.244, 10.775, 9.414], [5.168, 3.018, 2.673], [7.27, 1.692, 10.193], [4.609, 8.903, 3.917], [9.096, 7.106, 5.262], [9.728, 4.839, 5.928], [1.497, 11.501, 9.738], [6.574, 8.742, 9.22], [0.192, 8.51, 0.716], [6.84, 2.315, 4.34], [9.105, 0.411, 1.59], [0.304, 0.241, 4.862], [0.378, 2.44, 4.08], [3.828, 11.511, 6.979], [8.218, 6.452, 10.003], [1.32, 8.856, 6.423], [3.147, 9.871, 9.917], [10.593, 2.469, 9.843], [2.519, 3.02, 0.293], [3.531, 8.856, 0.374], [1.62, 6.38, 9.808], [10.211, 9.187, 2.256], [7.321, 9.357, 6.421], [3.2, 5.068, 1.64], [9.723, 10.241, 10.33], [8.582, 11.078, 5.425], [10.494, 10.162, 4.532], [2.295, 4.535, 5.391], [6.078, 7.301, 0.052], [8.658, 0.984, 7.127], [0.788, 2.447, 1.73], [4.924, 4.948, 6.742], [8.478, 5.85, 1.319], [3.681, 0.714, 2.748], [10.357, 4.695, 10.877], [8.831, 2.312, 0.16], [1.601, 11.357, 2.961], [1.757, 2.03, 6.72], [9.471, 3.234, 7.71], [4.4, 1.717, 0.785], [7.296, 3.991, 8.29], [3.226, 6.596, 11.56], [5.488, 10.886, 2.991], [10.715, 8.503, 6.333], [11.036, 6.072, 9.089], [1.509, 10.991, 7.436], [0.059, 10.619, 11.339]]}}, "run_times": ["melt and quenches on learned NEPs in LAMMPS, and an anneal on PET-MAD-S 1.6, 6 runs (100 atoms): 3,930 to 4,200 s each on 4 vCPUs (AMD EPYC).", "r²SCAN+rVV10 relaxation in VASP, 6 runs (100 atoms): 392 to 981 s each on 16 vCPUs (AMD EPYC).", "r²SCAN response to a field in VASP, 3 runs (100 atoms): 1,556 to 3,380 s each on 16 vCPUs (AMD EPYC).", "r²SCAN+rVV10 force constants in VASP, 3 runs (100 atoms): 647 to 944 s each on 16 vCPUs (AMD EPYC).", "r²SCAN+rVV10 elastic constants in VASP, 6 runs (100 atoms): 1,069 to 1,561 s each on 16 vCPUs (AMD EPYC).", "HSE06 levels in VASP, 4 runs (100 atoms): 108 to 450 s each on 16 vCPUs (AMD EPYC).", "r²SCAN optical spectrum in VASP, 4 runs (100 atoms): 490 to 787 s each on 16 vCPUs (AMD EPYC, Intel Xeon).", "r²SCAN response to a field in VASP, with no result: 83 s on 16 vCPUs (AMD EPYC)."]}